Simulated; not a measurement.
{"formula": "SrCu3Fe4O12", "space_group": "Im-3", "property": "magnetic moments under pressure", "method": {"name": "r²SCAN+U (U = 2.5 eV on Fe), from cells of slightly less and more volume with the shape and atoms relaxed, at 0 K", "program": "dft", "known_error": "In our tests of r²SCAN on three strongly magnetic metals, the net moment's fall with pressure was within 12% of the measured one in two of them, but three times too small in YFe₂, and in 29 crystals whose d ln m/d ln V was 1 or more, another meta-GGA found no magnetic order in half, and typically differed by a factor of two in the rest."}, "notes": ["The remaining notes are on the crystal's structure and ground state.", "r²SCAN binds monovalent Cu in oxides too weakly against divalent Cu and the metal, by about 0.1 eV for each Cu atom in our test against measurement. So it makes Cu₂O unstable against CuO and Cu, though the real one is stable.", "r²SCAN+U can choose the wrong magnetic order, or give one to a crystal that really has none."], "caution": "The crystal's structure or ground state is in some doubt; see the notes after the results.", "values": {"log_moment_slope_with_log_volume": 0.15, "hydrostatic_bulk_modulus_GPa": 198}, "structure": {"cell": {"a": 7.387}, "sites": [["Sr", "2a", 0, 0, 0], ["Cu", "6b", 0, 0.5, 0.5], ["Fe", "8c", 0.25, 0.25, 0.25], ["O", "24g", 0, 0.1705, 0.3161]], "relaxed_in": "r²SCAN+U (U = 2.5 eV on Fe)", "starting_structure": "a calculated one from the Materials Project"}, "ground_state": {"method": "r²SCAN+U", "program": "dft", "energy_above_hull_meV_per_atom": 38, "magnetic_order": "antiferromagnetic"}, "notes_on_the_results": {"notes": ["With 2% less and more volume (steps of 0.02 in ln V), and the shape and atoms relaxed, in the same magnetic order, the pressure changes by +4.14 and −3.79 GPa, which is a bulk modulus of 198 GPa.", "The integral of the spin density's size, which is 0.89 μB per atom, changes by −0.30% when squeezed and by +0.28% when stretched, so d ln m/d ln V is 0.15.", "The remaining notes are on the crystal's structure and ground state.", "In its magnetic order, a distortion strains the crystal by up to 0.5%, which is averaged out in the structure that is given.", "The crystal comes out as a metal with its U, which suits insulators: a U favours moments, and an order of charges or orbitals that would open a gap can be missed."]}, "run_times": {"this_property": ["r²SCAN+U relaxation in a fixed cell, 6 runs (40 atoms, 250 k-points, spin-polarised): from 78 s (2 steps) to 2.6 min (3 steps) on 16 vCPUs, summing to 11 min."]}}